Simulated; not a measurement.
{"formula": "La8ZnGa2", "space_group": "C2/m", "property": "optical response and colour of a metal", "method": {"name": "r²SCAN", "program": "dft", "known_error": "In our tests on 21 metals, its reflectance near 633 nm missed the measured one by 4 percentage points in the median, but by 19 to 28 in copper, TiN and AuAl₂, and in an earlier test by 38 in VN."}, "notes": ["The spectrum is that of independent particles, without local fields or spin–orbit coupling. The free electrons' damping isn't calculated, but taken as 0.1 eV. The transitions between bands are smeared by 0.1 eV, and their lifetimes, which would smooth peaks and dips, are left out.", "A reflectance is a flat surface's at normal incidence, and the colour is that of its mirror reflection in daylight. They and ε are means over polarisations. The film is free-standing and has that mean ε, and the sunlight is AM1.5G. The sphere is far smaller than the wavelength, and a value for a range is a mean over photon energy.", "r²SCAN misplaces the f levels of La, so the transitions from or to them are unreliable.", "The lowest plasmon is taken as the first energy at which ε₁ rises through zero with an ε₂ under 2, or under 5 if that zero is sharp. The strongest peak of energy loss can lie far higher. Over 8 eV ε₁ often grazes zero, so the plasmon can be many eV wide, and another zero could have counted. Its energy hasn't been tested against measurement."], "structure": {"cell": {"a": 19.282, "b": 5.15, "c": 7.217, "beta": 108.94}, "sites": [["La", "4i", 0.0875, 0, 0.4635], ["La", "4i", 0.1628, 0, 0.9762], ["La", "4i", 0.296, 0, 0.6843], ["La", "4i", 0.4871, 0, 0.2309], ["Zn", "2a", 0, 0, 0], ["Ga", "4i", 0.3245, 0, 0.2794]], "relaxed_in": "r²SCAN", "starting_structure": "a calculated one from the Alexandria database"}, "values": {"unscreened_plasma_energy_of_free_electrons_eV": 2.17, "least_unscreened_plasma_energy_over_polarisations_eV": 1.92, "polarisation_of_plasmon_and_onset": "in the direction in which the crystal conducts best", "lowest_plasmon_eV": 11.41, "interband_onset_eV": null, "reflectance_percent": {"450 nm": 66, "550 nm": 65, "633 nm": 66, "650 nm": 66}, "permittivity_at_633_nm": {"ε1": -10, "ε2": 25}, "interband_ε2": {"0.5 eV": 87, "0.75 eV": 62, "1 eV": 50, "1.25 eV": 41, "1.5 eV": 36, "2 eV": 24, "3 eV": 10, "5 eV": 4.8}, "plasmonic_quality_−ε1/ε2_at_633_nm": 0.41, "colour_CIELAB": {"L*": 85, "a*": 0, "b*": 0, "C*": 0}, "sunlight_absorbed_by_an_opaque_piece_percent": 33, "daylight_through_a_10_nm_film_percent": 19, "width_of_hyperbolic_range_eV": 0.0, "absorption_of_a_small_sphere_in_water_um2_per_um3": {"400 to 700 nm": 14, "700 to 1350 nm": 3.7}, "mean_interband_ε2_from_800_to_2500_nm": 52}, "ground_state": {"method": "r²SCAN", "program": "dft", "energy_above_hull_meV_per_atom": 28, "magnetic_order": "none"}, "notes_on_the_results": {"notes": ["The free electrons' plasma energy is 2.17 eV (2.4 at 11° from c, 2.2 along b and 1.9 at 29° from a). The plasmon is given for light polarised in the direction in which the crystal conducts best. With the transitions between bands, the lowest plasmon lies at 11.41 eV, where that polarisation's ε₁ rises through zero and ε₂, with the free electrons' part, is 0.67.", "For light polarised in the direction in which the crystal conducts best, the ε₂ of the transitions between bands is already over 1 at 0.3 eV, the lowest energy that is looked at, so no onset is given. A clear window, in which it stays under 1 just above the plasmon, is looked for only where the plasmon lies under 5 eV.", "At 633 nm, depending on the polarisation, the reflectance runs from 65 to 68%, a contrast of 3 points.", "The absorption of a small sphere of it in water has no strong, clear peak between 0.5 and 5 eV, but rises to 109 μm² per μm³ by 5 eV. The sphere's plasmon needs ε₁ near −3.5 and a small ε₂.", "From 0.3 eV, the lowest energy that is looked at, to 1.23 eV, ε₁ is negative for one polarisation and positive for another. But to count as hyperbolic it has to be larger in size than ε₂ in both, and no such range is 0.05 eV wide. Within that stretch it comes nearest at 0.88 eV, where ε is −13 + 57i at 12° from a and 11 + 52i along b."]}, "run_times": {"this_property": ["r²SCAN single point with independent-particle optics (11 atoms, 200 k-points, 100-point k-mesh for the optics, 252 bands, k·p interpolation between the k-points): 72 s on 16 vCPUs (AMD EPYC)."]}}